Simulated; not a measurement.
{"formula": "Rb4B9S9", "space_group": "P-1", "property": "orbital make-up of the electronic states", "method": {"name": "r²SCAN, with Löwdin's projections of the states", "program": "our DFT code", "known_error": "In our tests on 61 crystals, our DFT code and VASP agreed within 0.05 eV on a centre and 1 point on a share nine times in ten, but another choice of orbitals often changes a share by 10 to 60% of itself, and typically moves a centre by 0.1 eV, or by 0.3 for an early metal's d and 0.7 for a metal's p."}, "notes": ["Our DFT code projects the states on free atoms' orbitals, made orthogonal by Löwdin's method, and our own script averages over energy, so counts and shares are approximate.", "A shell's centre is the mean energy of the middle 80% of its filled states, over all its element's atoms, and its marks are the means around their 10% and 90% points. Its count includes its share of the bonds, so a formally empty shell has one too.", "Energies are from the valence-band top, and states are counted down to −17 eV. A shell may have gaps between its marks, so its centre is a mean and needn't be a level. Weight in a distant band can pull a mark far out, and the centre too.", "The shares of the highest filled and the lowest empty state are means over any states that are degenerate with them. Those within 0.3 eV can differ, since a flatter band nearby can outweigh that state.", "The rest of the states lies in shells that aren't named, such as most elements' outer s, or in no orbital, as between the atoms. Most metals' empty p shells aren't projected on, so their neighbours' counts and shares take in part of that weight.", "These states are calculated without spin–orbit coupling, which would split Rb 4p.", "The remaining notes are on the crystal's structure and ground state.", "The gap in r²SCAN is typically 20 to 30% too narrow, by our tests."], "values": {"filled_shells": {"Rb 4p": {"electrons_per_atom": 6.0, "centre_eV": -10.26, "lower_mark_eV": -10.8, "upper_mark_eV": -10.0}, "B 2p": {"electrons_per_atom": 2.4, "centre_eV": null, "lower_mark_eV": null, "upper_mark_eV": -1.7}, "S 3p": {"electrons_per_atom": 4.5, "centre_eV": -2.23, "lower_mark_eV": -5.8, "upper_mark_eV": -0.3}}, "shares_within_0.3_eV_of_the_valence_band_top_percent": {"S 3p": 92, "B 2p": 5, "the rest": 4}, "shares_within_0.3_eV_of_the_conduction_band_bottom_percent": {"B 2p": 44, "S 3p": 28, "the rest": 27}, "shares_of_the_highest_filled_state_percent": {"S 3p": 87, "B 2p": 10, "the rest": 3}, "shares_of_the_lowest_empty_state_percent": {"B 2p": 55, "S 3p": 23, "the rest": 22}}, "structure": {"cell": {"a": 10.089, "b": 10.194, "c": 10.687, "alpha": 91.57, "beta": 104.69, "gamma": 109.38}, "sites": [["Rb", "2i", 0.1144, 0.376, 0.1305], ["Rb", "2i", 0.1446, 0.007, 0.3728], ["Rb", "2i", 0.253, 0.6226, 0.4716], ["Rb", "2i", 0.3188, 0.3808, 0.7529], ["B", "2i", 0.135, 0.8179, 0.6862], ["B", "2i", 0.1675, 0.763, 0.1444], ["B", "2i", 0.3315, 0.9667, 0.0179], ["B", "2i", 0.368, 0.8558, 0.9122], ["B", "2i", 0.373, 0.0245, 0.8721], ["B", "2i", 0.4253, 0.2609, 0.2532], ["B", "2i", 0.438, 0.8636, 0.0839], ["B", "2i", 0.4503, 0.1416, 0.0211], ["B", "2i", 0.4902, 0.041, 0.1489], ["S", "2i", 0.0171, 0.2604, 0.4508], ["S", "2i", 0.0231, 0.6593, 0.2033], ["S", "2i", 0.1514, 0.9105, 0.0534], ["S", "2i", 0.2152, 0.7121, 0.7982], ["S", "2i", 0.2209, 0.0121, 0.7246], ["S", "2i", 0.3394, 0.7246, 0.1707], ["S", "2i", 0.4038, 0.3754, 0.3661], ["S", "2i", 0.4057, 0.2915, 0.0794], ["S", "2i", 0.4738, 0.1076, 0.3053]], "relaxed_in": "r²SCAN", "starting_structure": "a measured one from the Crystallography Open Database"}, "ground_state": {"method": "r²SCAN", "program": "our DFT code", "energy_above_hull_meV_per_atom": 0, "magnetic_order": "none"}, "notes_on_the_results": {"notes": ["Part of B 2p lies far down, among the s bands, which pull its lower mark down to −13.1 eV, and can pull its centre too, which comes out at −5.82 eV, so neither is given as a value.", "The highest energy at which Rb 4p holds most of the states is −9.86 eV, and the next band begins 2.50 eV above that."]}, "run_times": {"this_property": ["Our DFT code, r²SCAN single point with density of states (44 atoms, 3×3×3 k-mesh, 6×6×6 k-mesh for the density of states): 3.7 min on 16 vCPUs (AMD EPYC)."]}}